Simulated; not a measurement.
{"formula": "Ag7PS6", "space_group": "P2_13", "property": "point defect", "of": {"defect": "Cd on Ag's site", "site": ["Ag", "12b", 0.016, 0.3499, 0.3226]}, "method": {"name": "r²SCAN supercell at one k-point, searched from several starting structures in PBEsol, corrected for its size, and set against HSE06's band edges", "program": "VASP 6.6.1, with our DFT code for the band edges and the permittivity, and pydefect 0.10.1 for the correction"}, "notes": ["Charges from +1 to −1 were calculated, in a supercell of 56 atoms whose images lie 10.4 Å apart. There, at one mean-value k-point, away from Γ, VASP relaxed 14 defect structures with PBEsol, and then, with r²SCAN, the best at each charge that the defect held. A relaxation stops, often at its first step in the second functional, once it is predicted to gain under 4 meV more in the first or 8 meV in the second, and that gain is counted. One that runs out of steps may have up to 50 meV left. The size correction (after Kumagai and Oba) uses a static permittivity of 15.8. Of three sites it is on the one that is lowest at a charge of +1, by 0.12 and 0.19 eV in PBEsol. Its other charges were started only there, and on another site its levels may differ.", "The remaining notes are on the crystal's structure and ground state.", "r²SCAN puts Cu's and Ag's filled d levels too high, so such a compound's gap is typically 0.6 to 1.1 eV too narrow, and can close."], "caution": "Some of these results are doubtful; see the notes after them.", "structure": {"cell": {"a": 10.433}, "sites": [["Ag", "4a", 0.0983, 0.0983, 0.0983], ["Ag", "12b", 0.016, 0.3499, 0.3226], ["Ag", "12b", 0.0265, 0.762, 0.7608], ["P", "4a", 0.4982, 0.4982, 0.4982], ["S", "4a", 0.2317, 0.2317, 0.2317], ["S", "4a", 0.6132, 0.6132, 0.6132], ["S", "4a", 0.9655, 0.9655, 0.9655], ["S", "12b", 0.1065, 0.6219, 0.1153]], "relaxed_in": "r²SCAN", "starting_structure": "a calculated one from the Materials Project"}, "values": {"host_band_gap_eV": 1.97, "stable_charges": [1, -1], "further_charges_may_be_stable": true, "transition_levels": [{"charges": "+1/-1", "above_valence_band_eV": 1.87, "below_conduction_band_eV": 0.1}], "formation_energy_with_fermi_level_at_valence_band_top_eV": {"+1": -0.7, "-1": 3.04}, "formation_energy_with_fermi_level_in_mid_gap_eV": 0.29, "growth_for_these_energies": {"favours_the_defect": "most", "chemical_potentials_from_elements_at_0_K_eV": {"Cd": -1.16, "Ag": 0.0}, "in_equilibrium_with": ["elemental Ag", "solid Ag₃PS₄ from the Materials Project", "solid CdS from the Materials Project"]}}, "ground_state": {"method": "r²SCAN", "program": "our DFT code", "energy_above_hull_meV_per_atom": 0, "magnetic_order": "none"}, "notes_on_the_results": {"notes": ["Aligned by the mean electrostatic potential, HSE06's valence-band top lies 0.50 eV below r²SCAN's, and its conduction-band bottom 0.15 eV above r²SCAN's, whose gap is 1.32 eV with the supercell's settings. Unless it is said below, a deep level stays put while those edges move, so its depth changes by that edge's shift.", "The level (+1/−1) takes more than one electron at once, but there the charge 0 lies 0.09 eV higher by a hydrogen-like estimate, so near that a negative U isn't shown.", "At a charge of +1, it has 4 S at 2.48 to 2.72 Å, where Ag had 4 S at 2.53 to 2.78 Å and 3 Ag at 2.95 to 2.99 Å (of which 3 Ag are now 3.22 to 3.26 Å away). At a charge of −1, it has 4 S at 2.46 to 2.82 Å and 1 Ag at 3.13 Å, where Ag had 4 S at 2.53 to 2.78 Å and 3 Ag at 2.95 to 2.99 Å (of which 2 Ag are now 3.25 to 3.48 Å away), and one S atom has moved 1.2 Å off its site.", "With the Fermi level less than 0.70 eV above the valence-band top its energy is below zero, so it would form until it had pushed the Fermi level back.", "The level (+1/−1) lies so near the conduction-band bottom that the charge −1 may not be stable. Only the nearest neighbours are listed, so longer bonds may be left out."], "on_the_method": {"known_error": "Twenty donors' levels were 0.15 eV from measured ones on average, but the seven deeper than 0.1 eV were 0.4 off and the worst 1.4; formation energies were 0.5 eV off for Schottky and Frenkel pairs, nearly all in halides, and a like calculation of neutral oxygen vacancies was 0.8 eV off."}}, "run_times": {"this_property": ["Our DFT code, r²SCAN single point (56 atoms, 3×3×3 k-mesh): 22 s on 16 vCPUs (AMD EPYC).", "Our DFT code, HSE06 single point with band energies (56 atoms, 4 k-points, bands at 2 k-points): 5.5 min on 32 vCPUs (AMD EPYC).", "Our DFT code, r²SCAN single point with band energies (56 atoms, 3×3×3 k-mesh, bands at 4 k-points): 27 s on 16 vCPUs (AMD EPYC).", "Our DFT code, r²SCAN DFPT Γ-point phonons, permittivity and Born charges with their ground state (56 atoms, 3×3×3 k-mesh, further k-points of its own for the field's response): 13 min on 16 vCPUs (AMD EPYC).", "Our DFT code, r²SCAN DFPT Γ-point phonons with their ground state (56 atoms, 5×5×5 k-mesh): 32 min on 16 vCPUs (AMD EPYC).", "pydefect, finite-size charge corrections, 13 runs: 2 to 3 s each on 4 vCPUs, summing to 29 s.", "Its runs, timed or not, include those on the perfect crystal, and any on an element, but not those behind its hull of competing phases."]}}